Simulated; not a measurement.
{"formula": "Dy3FeGaSe7", "space_group": "P6_3", "property": "magnetic ground state among collinear orders", "method": {"name": "r²SCAN", "program": "our DFT code", "known_error": "On insulators without a U in our tests, it told rightly whether a magnet has a net moment or is an antiferromagnet in 124 of 135, missed measured ordered moments by 0.4 μB on average, and gave an order to 9 of 22 that really have none. Its competing phases and elements may have used any of our builds. Put on one zero, their energies agreed within 0.13 meV per atom in nine of ten, but about one magnetic run in fifty ended in another state."}, "notes": ["The moments are spins alone, and a site's is that within a sphere whose radius is about 0.4 of its atom's shortest bond.", "Dy is calculated as trivalent, with its 4f electrons held in the core, so their moment and levels are left out. Its PAW file is pslibrary's, regenerated with an added f projector that was set by agreement with VASP."], "caution": "Some of these results are doubtful; see the notes after them.", "values": {"magnetic_order_without_4f_moments": "antiferromagnetic", "kind_of_order_is_decided_in_this_method": true, "net_moment_without_4f_moments_μB_per_formula_unit": 0.0, "site_moments_without_4f_moments_μB": {"Fe": [3.36, -3.36]}, "list_of_orders_from_another_structure_or_filling": [{"order": "spins opposed in all of the Fe–Fe pairs at 3.25 Å and 2/3 at 9.99 Å", "energy_meV_per_magnetic_atom": -156}, {"order": "spins opposed in half of the Fe–Fe pairs at 3.25 Å and 2/3 at 9.99 Å", "energy_meV_per_magnetic_atom": -133}, {"order": "spins opposed in none of the Fe–Fe pairs at 3.25 Å and 2/3 at 9.99 Å", "energy_meV_per_magnetic_atom": -4.2}, {"order": "parallel spins", "energy_meV_per_magnetic_atom": 0}, {"order": "the ground state's order (spins opposed in all of the Fe–Fe pairs at 3.25 Å and none at 9.99 Å)", "energy_meV_per_magnetic_atom": 17.1}]}, "structure": {"cell": {"a": 10.021, "c": 6.445}, "sites": [["Dy", "6c", 0.1575, 0.3766, 0], ["Fe", "2a", 0, 0, 0.3306], ["Ga", "2b", "1/3", "2/3", 0.422], ["Se", "2b", "1/3", "2/3", 0.7917], ["Se", "6c", 0.0853, 0.5653, 0.2644], ["Se", "6c", 0.1065, 0.2415, 0.5894]], "relaxed_in": "r²SCAN", "starting_structure": "a measured one from the Crystallography Open Database"}, "ground_state": {"method": "r²SCAN", "program": "our DFT code", "energy_above_hull_meV_per_atom": 37}, "notes_on_the_results": {"notes": ["By their coarse meshes of k-points, the list's energies can be several meV off.", "Spins are opposed in all of the Fe–Fe pairs at 3.22 Å. The spins form alternating (001) layers, 3.2 Å apart.", "This is the lowest state found from 11 collinear starts. The list's distances and energies, per Fe, are from rougher runs with fewer k-points, on the structure to which parallel spins first relaxed. With the two compared states relaxed and with the full k-points, this state lies 49 meV per Fe below parallel spins. The order that is lowest in the list ends 0.1 meV per Fe above this one. The list leaves out further states, from +5.4 up. In the list, the states at 0 and +17.1 are metals.", "Parallel spins gain 130 meV per Fe on leaving the crystal's symmetry, under which the electrons share a degenerate level's orbitals equally. That comes from filling some of those orbitals rather than others, together with the distortion, and mostly from the filling if the atoms hardly move. The comparison of the orders allows for it.", "A distortion to a lower symmetry strains the crystal by up to 0.5% and shifts atoms by up to 0.04 Å, which is averaged out in the structure that is given. Before that averaging, Fe has 6 Se at 2.60 to 2.69 Å.", "The list is from before parallel spins gained 130 meV per Fe, so its differences hold much of that gain, and aren't couplings of the spins.", "Without a U, the gap in r²SCAN of a compound with moments on an open d shell can be several times too narrow."]}}